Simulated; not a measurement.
{"series": "Ru(cyclo[C(CHCH3)CHCHCHCHCH])*, on the clean faces of conductors", "what_changes": "the face", "about": "These values are gathered from the members' own records, and the series may have further members that aren't given here. A pair of members is compared in the methods that have both. The methods disagree on it if two put it in opposite orders, each by more than any stated margin, and it's otherwise too close to tell if one is within that margin. Signs are counted likewise. A percentage is null where the mean size is within the margin. Agreement between methods doesn't show that they're right.", "quantities": [{"quantity": "the energy of Ru(solid) + 8 CH4(g) → Ru(cyclo[C(CHCH3)CHCHCHCHCH])* + 11.5 H2(g), in eV", "methods_and_checks": ["Plane-wave PAW DFT. rev-vdW-DF2 made the structures and vibrations, from starts that learned potentials proposed, and r²SCAN+rVV10, optB88-vdW and RPBE are single points on those structures. optB88-vdW is close kin to rev-vdW-DF2, so their agreement shows little, and RPBE has no dispersion, so it binds large fragments too weakly. A star marks what is adsorbed. Each fragment is alone in its cell on a clean face, where a film that grows is crowded and rough. Energies are electronic, with no zero-point energy unless they say so. Against 9 binding energies of H, O and small molecules on Ru, Rh and Ir, derived from measurements, the mean absolute error was 0.33 eV (29% of the mean size) in rev-vdW-DF2, 0.49 (43%) in r²SCAN+rVV10, 0.33 (29%) in optB88-vdW and 0.29 (25%) in RPBE. In rev-vdW-DF2, all of them were too strong. RPBE's error is mostly that of NH₃ and two alkanes, which it binds too weakly or not at all. In rev-vdW-DF2, 7 differences between them of over 0.2 eV (0.61 on average) were 25% off, and 100% had the right sign. So rev-vdW-DF2 missed our pass mark (0.2 eV and 25%, with differences under 50% off and 85% right in sign). Trends between faces are barely tested. No measured case had a halogen, a precursor or a large ligand, or was on Mo or a compound. In all 26 whole reactions that were checked against tabulated enthalpies (of metal halides, carbonyls and RuO₄), all four methods put the way from the gaseous precursor to the film too far uphill, by a mean 1.6 to 1.9 eV a molecule (47% to 57% of the mean size). Their spread doesn't show this error, and how it's shared among the steps is unknown."], "members": [{"member": "Ru(0001)", "note": "It has a ring that lies on the slab, and holds its Ru by only one carbon, so it's well on the way to splitting.", "rev-vdW-DF2": 6.68, "r²SCAN+rVV10": 7.37, "optB88-vdW": 6.77, "RPBE": 9.78}, {"member": "Ru(10-11)", "note": "It has a ring that lies on the slab, and holds its Ru by only one carbon, so it's well on the way to splitting.", "rev-vdW-DF2": 5.76, "r²SCAN+rVV10": 6.45, "optB88-vdW": 5.82, "RPBE": 8.75}], "agreement": {"margin": 0.05, "all methods but RPBE": {"on_each_member's_sign": {"agree": 2, "disagree": 0}, "on_each_pair's_order": {"agree": 1, "disagree": 0}}, "all methods": {"on_each_member's_sign": {"agree": 2, "disagree": 0}, "on_each_pair's_order": {"agree": 1, "disagree": 0}}, "r²SCAN+rVV10 against rev-vdW-DF2": {"on_each_member's_sign": {"agree": 2, "disagree": 0}, "on_each_pair's_order": {"agree": 1, "disagree": 0}, "mean_difference": 0.69, "mean_absolute_difference_as_percent_of_the_mean_size": 11.1, "mean_absolute_difference_in_changes_between_members_as_percent_of_their_mean_size": 0.0}, "optB88-vdW against rev-vdW-DF2": {"on_each_member's_sign": {"agree": 2, "disagree": 0}, "on_each_pair's_order": {"agree": 1, "disagree": 0}, "mean_difference": 0.075, "mean_absolute_difference_as_percent_of_the_mean_size": 1.2, "mean_absolute_difference_in_changes_between_members_as_percent_of_their_mean_size": 3.3}, "RPBE against rev-vdW-DF2": {"on_each_member's_sign": {"agree": 2, "disagree": 0}, "on_each_pair's_order": {"agree": 1, "disagree": 0}, "mean_difference": 3.04, "mean_absolute_difference_as_percent_of_the_mean_size": 49.0, "mean_absolute_difference_in_changes_between_members_as_percent_of_their_mean_size": 12.0}}}]}